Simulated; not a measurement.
{"series": "CO* → C* + O* on Ru(10-15)", "what_changes": "the layer that covers the face", "about": "These values are gathered from the members' own records, and the series may have further members that aren't given here. A pair of members is compared in the methods that have both. The methods disagree on it if two put it in opposite orders, each by more than any stated margin, and it's otherwise too close to tell if one is within that margin. Signs are counted likewise. A percentage is null where the mean size is within the margin. Agreement between methods doesn't show that they're right.", "quantities": [{"quantity": "the top above the free molecule, in eV", "methods_and_checks": ["Plane-wave PAW DFT. rev-vdW-DF2 made the structures and vibrations, from starts that learned potentials proposed, and r²SCAN+rVV10, optB88-vdW and RPBE are single points on those structures. optB88-vdW is close kin to rev-vdW-DF2, so their agreement shows little. RPBE has no dispersion, so it binds large fragments too weakly, to the slab and to each other. A star marks what is adsorbed. Energies are electronic, with no zero-point energy unless they say so. PET-MAD ran with D3 dispersion. A covered cell keeps its whole layer, and no barrier to getting through that is counted. Against 15 barriers of small molecules on Ru, Rh, Ir and NiAl, derived from measurements (three are those of functionals that match molecular beams, one of them RPBE), the mean absolute error was 0.41 eV (46% of the mean size) in rev-vdW-DF2, 0.50 (55%) in r²SCAN+rVV10, 0.35 (39%) in optB88-vdW and 0.16 (18%) in RPBE. On average rev-vdW-DF2 put the 7 from the gas 0.56 eV (77%) too low, the 5 splittings on the surface 0.29 eV (31%) too low and the 3 recombinations 0.28 eV (22%) too high. In rev-vdW-DF2, 29 differences between them of over 0.2 eV (0.87 on average) were 58% off, and 86% had the right sign. So rev-vdW-DF2 missed our pass mark (0.2 eV and 25%, with differences under 50% off and 85% right in sign). RPBE met it. Trends between faces are barely tested. No measured case had a halogen, a precursor or a large ligand, or was on Mo or a silicide. That check is of clean faces. Among spectators only two values were checked, water's binding among O on Ru and CO's barrier to burning among O on Rh (with 0.44 of a layer, against the measured 0.5), and the mean absolute error was 0.18 eV (20% of the mean size) in rev-vdW-DF2, 0.33 (37%) in r²SCAN+rVV10, 0.18 (21%) in optB88-vdW and 0.27 (30%) in RPBE. These are too few for a pass."], "members": [{"member": "none", "rev-vdW-DF2": -1.28, "r²SCAN+rVV10": -1.46, "optB88-vdW": -1.13, "RPBE": -0.49}, {"member": "CO*, 12 in the cell, or 8.9 a nm²", "note": "Its own record lists doubts. ", "rev-vdW-DF2": -0.63, "r²SCAN+rVV10": -0.84, "optB88-vdW": -0.38, "RPBE": 0.6}, {"member": "O*, 20 in the cell, or 14.8 a nm²", "note": "Its own record lists doubts. ", "rev-vdW-DF2": 2.09, "r²SCAN+rVV10": 2.01, "optB88-vdW": 1.97, "RPBE": 2.9}], "agreement": {"margin": 0.05, "all methods but RPBE": {"on_each_member's_sign": {"agree": 3, "disagree": 0}, "on_each_pair's_order": {"agree": 3, "disagree": 0}}, "all methods": {"on_each_member's_sign": {"agree": 2, "disagree": 1}, "on_each_pair's_order": {"agree": 3, "disagree": 0}}, "r²SCAN+rVV10 against rev-vdW-DF2": {"on_each_member's_sign": {"agree": 3, "disagree": 0}, "on_each_pair's_order": {"agree": 3, "disagree": 0}, "mean_difference": -0.157, "mean_absolute_difference_as_percent_of_the_mean_size": 11.7, "mean_absolute_difference_in_changes_between_members_as_percent_of_their_mean_size": 3.9}, "optB88-vdW against rev-vdW-DF2": {"on_each_member's_sign": {"agree": 3, "disagree": 0}, "on_each_pair's_order": {"agree": 3, "disagree": 0}, "mean_difference": 0.0933, "mean_absolute_difference_as_percent_of_the_mean_size": 13.0, "mean_absolute_difference_in_changes_between_members_as_percent_of_their_mean_size": 11.0}, "RPBE against rev-vdW-DF2": {"on_each_member's_sign": {"agree": 2, "disagree": 1}, "on_each_pair's_order": {"agree": 3, "disagree": 0}, "mean_difference": 0.943, "mean_absolute_difference_as_percent_of_the_mean_size": 70.8, "mean_absolute_difference_in_changes_between_members_as_percent_of_their_mean_size": 13.1}}}]}